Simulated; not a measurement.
{"formula": "TmRhSn", "space_group": "P-62m", "property": "optical response and colour of a metal", "method": {"name": "r²SCAN", "program": "our DFT code", "known_error": "In our tests on 21 metals, its reflectance near 633 nm missed the measured one by 4 percentage points in the median, but by 19 to 28 in copper, TiN and AuAl₂, and in an earlier test by 38 in VN."}, "notes": ["The spectrum is that of independent particles, without local fields or spin–orbit coupling. The free electrons' damping isn't calculated, but taken as 0.1 eV. The transitions between bands are smeared by 0.1 eV, and their lifetimes, which would smooth peaks and dips, are left out.", "A reflectance is a flat surface's at normal incidence, and the colour is that of its mirror reflection in daylight. They and ε are means over polarisations. The film is free-standing and has that mean ε, and the sunlight is AM1.5G. The sphere is far smaller than the wavelength, and a value for a range is a mean over photon energy. The dip is the lowest clear local minimum from 390 to 750 nm, and its place is only rough.", "The 4f electrons of Tm are held in the core, so every transition from or to them is missing.", "The lowest plasmon is taken as the first energy at which ε₁ rises through zero with an ε₂ under 2, or under 5 if that zero is sharp. The strongest peak of energy loss can lie far higher. Over 8 eV ε₁ often grazes zero, so the plasmon can be many eV wide, and another zero could have counted. Its energy hasn't been tested against measurement.", "The remaining notes are on the crystal's structure and ground state.", "Tm is calculated as trivalent, with its 4f electrons held in the core, so their moment and levels are left out. Its PAW file is pslibrary's, regenerated with an added f projector that was set by agreement with VASP.", "The ground state's values with spin–orbit coupling are our DFT code's without it, plus the changes that VASP finds in r²SCAN, since our DFT code can't add it with our PAW files that hold 4f electrons in the core."], "caution": "The crystal's structure or ground state is in some doubt; see the notes after the results.", "values": {"unscreened_plasma_energy_of_free_electrons_eV": 3.45, "least_unscreened_plasma_energy_over_polarisations_eV": 3.01, "polarisation_of_plasmon_and_onset": "along c", "lowest_plasmon_eV": 15.41, "interband_onset_eV": null, "reflectance_percent": {"450 nm": 46, "550 nm": 46, "633 nm": 43, "650 nm": 43}, "permittivity_at_633_nm": {"ε1": 9.4, "ε2": 13}, "dip_in_reflectance": {"wavelength_nm": 690, "reflectance_percent": 43}, "interband_ε2": {"0.5 eV": 44, "0.75 eV": 27, "1 eV": 16, "1.25 eV": 15, "1.5 eV": 18, "2 eV": 14, "3 eV": 15, "5 eV": 9.5}, "colour_CIELAB": {"L*": 74, "a*": -3, "b*": -1, "C*": 3}, "sunlight_absorbed_by_an_opaque_piece_percent": 50, "daylight_through_a_10_nm_film_percent": 26, "width_of_hyperbolic_range_eV": 0.0, "absorption_of_a_small_sphere_in_water_um2_per_um3": {"400 to 700 nm": 12, "700 to 1350 nm": 6.2}, "mean_interband_ε2_from_800_to_2500_nm": 22}, "structure": {"cell": {"a": 7.55, "c": 3.685}, "sites": [["Tm", "3f", 0.4024, 0, 0], ["Rh", "1a", 0, 0, 0], ["Rh", "2d", "1/3", "2/3", 0.5], ["Sn", "3g", 0.7337, 0, 0.5]], "relaxed_in": "r²SCAN", "starting_structure": "a measured one from the Crystallography Open Database"}, "ground_state": {"method": "r²SCAN", "program": "our DFT code", "energy_above_hull_meV_per_atom": 0, "magnetic_order_without_4f_moments": "none"}, "notes_on_the_results": {"notes": ["The free electrons' plasma energy is 3.45 eV (3.0 across c and 4.2 along c). The plasmon is given for light polarised along c, where the crystal conducts best. That polarisation's ε₁ first rises through zero at 1.60 eV, but with an ε₂ of 17 that is too damped to count as a plasmon. The lowest zero that is sharp, or has little loss, is the plasmon at 15.41 eV.", "Up to 8 eV, the mean ε₂ of the transitions between bands has a local peak of 19 at 2.4 eV. For light polarised along c, the ε₂ of the transitions between bands is already over 1 at 0.3 eV, the lowest energy that is looked at, so no onset is given. A clear window, in which it stays under 1 just above the plasmon, is looked for only where the plasmon lies under 5 eV.", "At 633 nm, depending on the polarisation, it reflects 42% across c and 45% along c, a contrast of 3 points.", "Between 0.5 and 5 eV, a small sphere of it in water absorbs with its most prominent peak at 0.88 eV, where its cross-section for each volume is 7.5 μm² per μm³ and ε is −1.6 + 8.8i for the polarisation that absorbs most. By 5 eV that cross-section has risen further, to 56. The sphere's plasmon needs ε₁ near −3.5 and a small ε₂.", "From 0.90 eV to 1.60 eV, ε₁ is negative for one polarisation and positive for another, and that is the widest of several such stretches. But to count as hyperbolic it has to be larger in size than ε₂ in both, and no such range is 0.05 eV wide. Within that stretch it comes nearest at 0.97 eV, where ε is 5.0 + 9.4i across c and −17 + 33i along c.", "The remaining notes are on the crystal's structure and ground state.", "Learned potentials relaxed some other structures of this formula and put them higher, and DFT didn't calculate them, so one may still be lower."]}, "run_times": {"this_property": ["Our DFT code, r²SCAN single point with independent-particle optics (9 atoms, 432 k-points, 83 empty bands): 35 min on 4 vCPUs (AMD EPYC)."]}}